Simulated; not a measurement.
{"formula": "RbYSiO4", "space_group": "P2_1/m", "property": "orbital make-up of the electronic states", "method": {"name": "r²SCAN, with Löwdin's projections of the states", "program": "our DFT code", "known_error": "In our tests on 61 crystals, our DFT code and VASP agreed within 0.05 eV on a centre and 1 point on a share nine times in ten, but another choice of orbitals often changes a share by 10 to 60% of itself, and typically moves a centre by 0.1 eV, or by 0.3 for an early metal's d and 0.7 for a metal's p."}, "notes": ["Our DFT code projects the states on free atoms' orbitals, made orthogonal by Löwdin's method, and our own script averages over energy, so counts and shares are approximate.", "A shell's centre is the mean energy of the middle 80% of its filled states, over all its element's atoms, and its marks are the means around their 10% and 90% points. Its count includes its share of the bonds, so a formally empty shell has one too.", "What a shell has below the lowest energy that is counted, as in the 2s bands of N, O and F, is left out, so its count can be short.", "Energies are from the valence-band top, and states are counted down to −12 eV, or −17 for Rb 4p. A shell may have gaps between its marks, so its centre is a mean and needn't be a level. Weight in a distant band can pull a mark far out, and the centre too.", "The shares of the highest filled and the lowest empty state are means over any states that are degenerate with them. Those within 0.3 eV can differ, since a flatter band nearby can outweigh that state.", "The d shell of Y is wide enough to take in part of the neighbours' states, so its weight in the filled states can be too high.", "These states are calculated without spin–orbit coupling, which would split Rb 4p.", "The remaining notes are on the crystal's structure and ground state.", "The gap in r²SCAN is typically 20 to 30% too narrow, by our tests."], "caution": "Some of these results are doubtful; see the notes after them.", "structure": {"cell": {"a": 5.554, "b": 5.612, "c": 7.566, "beta": 107.43}, "sites": [["Rb", "2e", 0.1962, 0.25, 0.4318], ["Y", "2e", 0.2803, 0.25, 0.9571], ["Si", "2e", 0.7384, 0.25, 0.8405], ["O", "2e", 0.9188, 0.25, 0.7077], ["O", "2e", 0.9291, 0.25, 0.0523], ["O", "4f", 0.4556, 0.5237, 0.1795]], "relaxed_in": "r²SCAN", "starting_structure": "a calculated one from the Alexandria database"}, "values": {"filled_shells": {"Rb 4p": {"electrons_per_atom": 6.0, "centre_eV": -8.8, "lower_mark_eV": -9.0, "upper_mark_eV": -8.6}, "Y 4d": {"electrons_per_atom": 1.2, "centre_eV": -2.48, "lower_mark_eV": -4.4, "upper_mark_eV": -0.9}, "Si 3p": {"electrons_per_atom": 0.9, "centre_eV": -3.49, "lower_mark_eV": -4.0, "upper_mark_eV": -2.5}, "O 2p": {"electrons_per_atom": 5.1, "centre_eV": -1.91, "lower_mark_eV": -4.2, "upper_mark_eV": -0.4}}, "shares_within_0.3_eV_of_the_valence_band_top_percent": {"O 2p": 97, "Y 4d": 1, "the rest": 2}, "shares_within_0.3_eV_of_the_conduction_band_bottom_percent": {"Y 4d": 9, "O 2p": 3, "Si 3p": 1, "the rest": 87}, "shares_of_the_highest_filled_state_percent": {"O 2p": 98, "Y 4d": 1, "the rest": 1}, "shares_of_the_lowest_empty_state_percent": {"Y 4d": 6, "O 2p": 1, "Si 3p": 1, "the rest": 91}}, "ground_state": {"method": "r²SCAN", "program": "our DFT code", "energy_above_hull_meV_per_atom": 29, "magnetic_order": "none"}, "notes_on_the_results": {"notes": ["The highest energy at which Rb 4p holds most of the states is −8.57 eV, and the next band begins 3.10 eV above that.", "The rest of the states lies in shells that aren't named, such as most elements' outer s, or in no orbital, as between the atoms. At the conduction-band bottom it is so large that the named shells are a poor description. Most metals' empty p shells aren't projected on, so their neighbours' counts and shares take in part of that weight."]}, "run_times": {"this_property": ["Our DFT code, r²SCAN single point with density of states (14 atoms, 100 k-points, 880-point k-mesh for the density of states): 24 s on 16 vCPUs (Intel Xeon)."]}}